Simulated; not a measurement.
{"formula": "Ag", "space_group": "P6_3/mmc", "property": "plasma frequency and Fermi velocity", "method": {"name": "r²SCAN", "program": "The DFT code and BoltzTraP2 26.3.1", "known_error": "In our tests on 28 metals, its plasma frequencies missed the measured ones by 13% in the median and were mostly too high, most of all in the magnets Fe and FeSn, at 1.7 and 2.6 times the measured."}, "notes": ["BoltzTraP2 interpolated the bands from 224 irreducible k-points. The sums over the Fermi surface are at 300 K, without spin–orbit coupling. The plasma frequency is Drude's, unscreened. All electrons are taken to have one mean free path λ, which isn't calculated. Correlations that make electrons heavier are left out."], "values": {"plasma_frequency_eV": 8.98, "rms_fermi_velocity_1e5_m_per_s": 14.2, "resistivity_times_mean_free_path_1e-16_ohm_m2": 8.84, "lowest_plasma_frequency_eV": 8.61, "highest_plasma_frequency_eV": 9.16, "resistivity_times_mean_free_path_along_best_axis_1e-16_ohm_m2": 8.32, "resistivity_times_mean_free_path_along_worst_axis_1e-16_ohm_m2": 10.1}, "measured": ["Measured on Ag (Fm-3m): plasma energy 9.1 eV (Drude, interband term separate).", "Measured on Ag (Fm-3m): plasma energy 9.17 eV (Drude fit to measured dielectric function)."], "structure": {"cell": {"a": 2.9, "c": 9.504}, "sites": [["Ag", "2a", 0, 0, 0], ["Ag", "2c", "1/3", "2/3", 0.25]], "relaxed_in": "r²SCAN", "starting_structure": "a calculated one from the Materials Project"}, "ground_state": {"method": "r²SCAN", "program": "dft", "energy_above_hull_meV_per_atom": 0, "magnetic_order": "none"}, "notes_on_the_results": {"notes": ["The plasma frequency is 9.16 eV in the ab plane and 8.61 along c, with a root mean square of 8.98.", "The resistivity times λ is 8.32 × 10⁻¹⁶ Ω m² in the ab plane and 10.1 along c, with a harmonic mean of 8.84."]}, "run_times": {"this_property": ["r²SCAN single point with band energies, 3 runs (4 atoms, 784 k-points): from 8 s (bands at 224 k-points) to 11 s (bands at 90 k-points) on 4 vCPUs, summing to 29 s.", "BoltzTraP2, band interpolation and Boltzmann transport, 2 runs (4 atoms, 4 bands): 10 s (224 irreducible k-points) and 11 s (90 irreducible k-points) on 4 vCPUs (Intel Xeon).", "Together these used 3.3 vCPU-minutes."]}}